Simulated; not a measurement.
{"material": "Al(111) on NbC(110) (rock salt structure)", "family": "metal films on ceramics with which they would react", "design": {"metal": "Al(111)", "substrate": "NbC(110)"}, "interface": "Al(111) on NbC(110) (rock salt structure)", "metal_structure": "fcc", "model": "A clean film on a clean face, at 0 K. It is strained to a common cell with at least six of its atoms to a layer, and never to a smaller one or a multiple of that, even where the two lattices match, so it usually meets the face at many different sites. The work of adhesion is the work to part them, or twice the metal's surface energy if that is less. The contact angle follows from it by the Young–Dupré equation.", "method": "r²SCAN+rVV10 with PAW at 450 eV, in the DFT code. The learned potential PET-MAD searched for the face's reconstruction and the film's placing, and DFT relaxed the lowest that it found, with the ceramic's lower half held and the film's outer layers rigid. There is no dipole correction. Each material's crystal and surface energy, and an insulator's band edges, were calculated once beforehand, and aren't among this design's timed runs.", "check_against_measurements": {"summary": "This method failed its check. On 45 pairs that would react, changes in the work of adhesion were 1.3 J/m² from those of liquid drops, mostly read at second hand, where 0.45 was allowed and predicting none gives 0.94. Under half of the large changes had the right sign. The drops' works were divided by 0.78, for temperature. A real drop lies on the products of its reaction, while this film lies on the unreacted crystal. The angle was not scored, and the height and any barrier are unchecked.", "properties": {}}, "caution": "Some of these results are doubtful; see the notes after them.", "work_of_adhesion_J_per_m2": 2.06, "work_to_part_J_per_m2": 3.49, "work_to_part_before_sides_relax_J_per_m2": 4.82, "work_to_part_by_PET_MAD_J_per_m2": 3.33, "given_back_as_sides_relax_J_per_m2": {"film": 1.1, "ceramic": 0.23}, "contact_angle_degrees": 0, "metal_surface_energy_J_per_m2": 1.03, "ceramic_surface_energy_mean_of_both_faces_J_per_m2": 3.48, "first_layer_above_highest_ceramic_atom_angstrom": 1.9, "first_layer_to_nearest_ceramic_atom": {"Al–Nb": {"least_angstrom": 2.86, "mean_angstrom": 2.93, "film_atoms": 10, "film_atoms_near_the_least": 10, "near_means_within_angstrom": 0.35}, "Al–C": {"least_angstrom": 2.02, "mean_angstrom": 2.85, "film_atoms": 10, "film_atoms_near_the_least": 5, "near_means_within_angstrom": 0.35}}, "in_the_top_angstrom_of_a_cell_of_the_bare_face": "1 C and 1 Nb", "area_angstrom2": 70.8, "film_principal_strains": [0.0617, -0.0322], "angle_as_laid_between_film_shortest_in_plane_bond_and_face_shortest_repeat_degrees": 8.9, "k_mesh": [5, 2, 1], "structure_relaxed_by_PET_MAD": {"cell_angstrom": [[3.165, 4.475, 0.0], [-9.494, 8.951, 0.0], [0.0, 0.0, 28.15]], "elements": ["Nb", "Nb", "Nb", "Nb", "Nb", "C", "C", "C", "C", "C", "Nb", "Nb", "Nb", "Nb", "Nb", "C", "C", "C", "C", "C", "Nb", "Nb", "Nb", "Nb", "Nb", "C", "C", "C", "C", "C", "Nb", "Nb", "Nb", "Nb", "Nb", "C", "C", "C", "C", "C", "Nb", "Nb", "Nb", "Nb", "Nb", "C", "C", "C", "C", "C", "Nb", "Nb", "Nb", "Nb", "Nb", "C", "C", "C", "C", "C", "Al", "Al", "Al", "Al", "Al", "Al", "Al", "Al", "Al", "Al", "Al", "Al", "Al", "Al", "Al", "Al", "Al", "Al", "Al", "Al", "Al", "Al", "Al", "Al", "Al", "Al", "Al", "Al", "Al", "Al", "Al", "Al", "Al", "Al", "Al", "Al", "Al", "Al", "Al", "Al"], "positions_angstrom": [[-4.747, 11.188, 5.678], [-1.582, 6.713, 5.678], [-4.747, 6.713, 5.678], [1.582, 2.238, 5.678], [-1.582, 2.238, 5.678], [-4.747, 8.951, 5.5], [-1.582, 4.476, 5.5], [-4.747, 4.476, 5.5], [-7.911, 8.951, 5.5], [1.582, 4.476, 5.5], [-6.329, 8.951, 6.98], [-3.165, 4.476, 6.98], [-3.165, 8.951, 6.98], [-0.0, 0.0, 6.98], [-0.0, 4.476, 6.98], [-6.329, 11.188, 7.043], [-3.164, 6.713, 7.043], [-6.329, 6.713, 7.043], [0.0, 2.238, 7.043], [0.0, 6.713, 7.043], [-4.747, 11.188, 8.652], [-1.582, 6.713, 8.652], [-4.747, 6.713, 8.652], [1.582, 2.238, 8.652], [-1.582, 2.238, 8.652], [-4.747, 8.951, 8.652], [-1.582, 4.475, 8.652], [-4.747, 4.475, 8.652], [-7.911, 8.951, 8.652], [1.582, 4.475, 8.652], [-6.327, 8.958, 10.285], [-3.167, 4.483, 10.282], [-3.162, 8.96, 10.284], [0.001, 0.006, 10.285], [-0.002, 4.483, 10.281], [-6.331, 11.193, 10.216], [-3.164, 6.719, 10.211], [-6.329, 6.719, 10.215], [-0.001, 2.24, 10.214], [-0.004, 6.718, 10.211], [-4.75, 11.198, 11.807], [-1.587, 6.72, 11.806], [-4.743, 6.727, 11.806], [1.576, 2.242, 11.812], [-1.592, 2.238, 11.802], [-4.74, 8.96, 11.869], [-1.587, 4.476, 11.865], [-4.744, 4.483, 11.868], [-7.91, 8.954, 11.866], [1.575, 4.474, 11.864], [-6.325, 8.972, 13.373], [-3.165, 4.483, 13.386], [-3.156, 8.978, 13.387], [-0.009, -0.006, 13.361], [-0.013, 4.463, 13.382], [-6.332, 11.196, 13.452], [-3.158, 6.728, 13.445], [-6.312, 6.737, 13.438], [-0.022, 2.221, 13.439], [-0.01, 6.708, 13.44], [-7.952, 17.891, 15.972], [-7.93, 15.638, 14.685], [-11.077, 15.676, 14.69], [-10.992, 17.943, 15.972], [-14.055, 17.973, 16.003], [-17.302, 17.898, 16.049], [-11.067, 20.196, 14.689], [-14.226, 20.185, 14.674], [-8.057, 13.389, 15.974], [-4.768, 15.636, 14.679], [-6.502, 17.488, 18.153], [-8.261, 15.461, 17.658], [-11.086, 15.618, 17.694], [-9.49, 17.832, 18.185], [-12.446, 18.063, 18.176], [-15.475, 18.627, 18.11], [-10.824, 20.272, 17.686], [-13.599, 20.584, 17.942], [-16.3, 21.353, 18.085], [-15.068, 23.844, 18.03], [-8.494, 11.82, 20.347], [-6.912, 14.058, 20.347], [-9.76, 14.505, 20.347], [-8.178, 16.743, 20.347], [-11.026, 17.19, 20.347], [-13.874, 17.638, 20.347], [-9.444, 19.428, 20.347], [-12.292, 19.876, 20.347], [-15.14, 20.323, 20.347], [-13.558, 22.561, 20.347], [-8.072, 18.384, 22.65], [-9.655, 16.146, 22.65], [-12.503, 16.594, 22.65], [-10.92, 18.831, 22.65], [-13.768, 19.279, 22.65], [-16.616, 19.726, 22.65], [-12.186, 21.516, 22.65], [-15.034, 21.964, 22.65], [-8.389, 13.461, 22.65], [-6.806, 15.698, 22.65]]}, "structure_relaxed_by_DFT": {"cell_angstrom": [[3.165, 4.475, 0.0], [-9.494, 8.951, 0.0], [0.0, 0.0, 28.15]], "elements": ["Nb", "Nb", "Nb", "Nb", "Nb", "C", "C", "C", "C", "C", "Nb", "Nb", "Nb", "Nb", "Nb", "C", "C", "C", "C", "C", "Nb", "Nb", "Nb", "Nb", "Nb", "C", "C", "C", "C", "C", "Nb", "Nb", "Nb", "Nb", "Nb", "C", "C", "C", "C", "C", "Nb", "Nb", "Nb", "Nb", "Nb", "C", "C", "C", "C", "C", "Nb", "Nb", "Nb", "Nb", "Nb", "C", "C", "C", "C", "C", "Al", "Al", "Al", "Al", "Al", "Al", "Al", "Al", "Al", "Al", "Al", "Al", "Al", "Al", "Al", "Al", "Al", "Al", "Al", "Al", "Al", "Al", "Al", "Al", "Al", "Al", "Al", "Al", "Al", "Al", "Al", "Al", "Al", "Al", "Al", "Al", "Al", "Al", "Al", "Al"], "positions_angstrom": [[-4.747, 11.188, 5.678], [-1.582, 6.713, 5.678], [-4.747, 6.713, 5.678], [1.582, 2.238, 5.678], [-1.582, 2.238, 5.678], [-4.747, 8.951, 5.5], [-1.582, 4.476, 5.5], [-4.747, 4.476, 5.5], [-7.911, 8.951, 5.5], [1.582, 4.476, 5.5], [-6.329, 8.951, 6.98], [-3.165, 4.476, 6.98], [-3.165, 8.951, 6.98], [-0.0, 0.0, 6.98], [-0.0, 4.476, 6.98], [-6.329, 11.188, 7.043], [-3.164, 6.713, 7.043], [-6.329, 6.713, 7.043], [0.0, 2.238, 7.043], [0.0, 6.713, 7.043], [-4.747, 11.188, 8.652], [-1.582, 6.713, 8.652], [-4.747, 6.713, 8.652], [1.582, 2.238, 8.652], [-1.582, 2.238, 8.652], [-4.747, 8.951, 8.652], [-1.582, 4.475, 8.652], [-4.747, 4.475, 8.652], [-7.911, 8.951, 8.652], [1.582, 4.475, 8.652], [-6.332, 8.953, 10.252], [-3.162, 4.476, 10.251], [-3.165, 8.955, 10.252], [-0.001, 0.001, 10.256], [0.006, 4.474, 10.25], [-6.329, 11.189, 10.215], [-3.164, 6.715, 10.211], [-6.328, 6.716, 10.213], [0.0, 2.236, 10.215], [0.0, 6.712, 10.212], [-4.741, 11.195, 11.799], [-1.582, 6.714, 11.794], [-4.741, 6.717, 11.795], [1.58, 2.237, 11.802], [-1.588, 2.233, 11.799], [-4.741, 8.955, 11.834], [-1.587, 4.472, 11.831], [-4.744, 4.477, 11.832], [-7.91, 8.952, 11.836], [1.58, 4.472, 11.835], [-6.318, 8.964, 13.312], [-3.167, 4.472, 13.328], [-3.156, 8.963, 13.325], [-0.004, -0.004, 13.301], [-0.014, 4.461, 13.311], [-6.326, 11.196, 13.416], [-3.161, 6.717, 13.39], [-6.321, 6.726, 13.396], [-0.008, 2.223, 13.411], [-0.007, 6.704, 13.395], [-7.98, 17.902, 15.938], [-7.922, 15.636, 14.67], [-11.08, 15.665, 14.66], [-10.993, 17.92, 15.941], [-14.034, 17.909, 15.953], [-17.215, 17.893, 16.003], [-11.071, 20.16, 14.657], [-14.234, 20.158, 14.668], [-8.156, 13.408, 15.957], [-4.751, 15.644, 14.674], [-6.574, 17.381, 18.146], [-8.278, 15.278, 17.935], [-11.102, 15.602, 17.805], [-9.494, 17.791, 18.169], [-12.435, 18.142, 18.157], [-15.388, 18.641, 18.096], [-10.796, 20.346, 17.877], [-13.601, 20.685, 18.022], [-16.342, 21.346, 18.068], [-15.003, 23.761, 18.065], [-8.488, 11.817, 20.346], [-6.906, 14.055, 20.346], [-9.754, 14.503, 20.346], [-8.172, 16.74, 20.346], [-11.02, 17.188, 20.346], [-13.868, 17.635, 20.346], [-9.438, 19.425, 20.346], [-12.286, 19.873, 20.346], [-15.134, 20.32, 20.346], [-13.552, 22.558, 20.346], [-8.066, 18.381, 22.65], [-9.649, 16.144, 22.65], [-12.497, 16.591, 22.65], [-10.914, 18.829, 22.65], [-13.763, 19.276, 22.65], [-16.611, 19.724, 22.65], [-12.18, 21.514, 22.65], [-15.028, 21.961, 22.65], [-8.383, 13.458, 22.65], [-6.801, 15.696, 22.65]]}, "work_of_adhesion_is_capped": "The calculated work to part is larger than the metal's own work of cohesion, so the work of adhesion is the latter. The work to part is the interface's, and a margin of under about 0.1 J/m² doesn't settle which would break first.", "notes_on_the_results": {"warnings": ["The first layer's atoms have moved sideways against one another by 1.1 Å in rms, so that layer has turned or rearranged under the rest of the film, and the results are for that structure. In PET-MAD this placing takes 3.33 J/m² to part, against a median of 3.14 for all 16.", "Relaxed from where they part, the two sides would give 3.78 J/m². The work to part is less, since a side lies lower when it's relaxed as it was first made.", "By PET-MAD's energies of known phases, these two would react, by 0.17 eV an atom. This is their contact before any new phase has grown."]}, "run_times": ["search of a film's placings with PET-MAD (100 atoms): 70 s on 16 vCPUs (AMD EPYC).", "r²SCAN+rVV10 relaxation of a slab, 6 runs (40 to 100 atoms): 38 to 571 s each on 16 vCPUs (AMD EPYC, Intel Xeon)."]}